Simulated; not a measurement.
{"formula": "Si3N4", "space_group": "P6_3/m", "property": "a dopant's or impurity's charge states, levels and formation energy", "of": {"defect": "La on Si's site"}, "series": ["Guests on Si's site in Si3N4 (P6_3/m)", "La on Si's site in different crystals"], "results": {"r²SCAN": {"method": {"name": "r²SCAN supercell at one k-point, searched from several starting structures in PBEsol, corrected for its size, and set against HSE06's band edges, with the energies of the states that are stable or nearly so from a larger supercell of 168 atoms", "program": "VASP 6.6.1 for the supercells and the alignment of the band edges, and our DFT code for the host's permittivities, gap in HSE06 and competing phases, with our own scripts for the search, the relaxations and the size correction", "known_error": "As it's run here, 23 levels of single acceptors were 0.20 eV from measured ones on average, or 48% of their mean depth, and mostly too deep. It gave no value for 1 more, which may be the harder ones. The tests of the method as it's run here weren't blind: the calculation, and our rules for which values count, were refined after results on those cases had been seen, though nothing was fitted to them. With earlier builds and no larger supercell, a blind test missed our pass mark on 15 acceptors, whose depths were 0.20 eV from measured ones on average (75% of the mean depth), and mostly too large. Formation energies were checked only for 8 interstitial 3d metals in Si, and were 0.43 eV (16%) from measured ones on average, and mostly too low.", "formation_energies": "They are VASP's, all raised by 0.01 eV, which is our DFT code's difference from it on single points at a charge of −1, each with its own elements. That is because VASP's PAW files here are lighter."}, "values": {"host_band_gap_in_HSE06_eV": 5.77, "stable_charges": [0, -1], "further_charges_may_be_stable": true, "transition_levels": [{"charges": "0/-1", "above_valence_band_eV": 1.99, "below_conduction_band_eV": 3.78}], "formation_energy_with_fermi_level_at_valence_band_top_eV": {"0": 5.98, "-1": 7.97}, "formation_energy_with_fermi_level_in_mid_gap_eV": 5.09, "growth_for_these_energies": {"favours_the_defect": "most", "chemical_potentials_from_elements_at_0_K_eV": {"La": -3.25, "Si": -1.6}, "in_equilibrium_with": ["N₂ gas at 1000 K and 1 bar", "solid LaSi₃N₅ from the Materials Project"]}, "unpaired_electrons": {"0": 1, "-1": 0}, "capture_of_a_carrier": {"charge_before": 0, "captures": "electron", "zero_phonon_line_eV": 3.78, "relaxation_energy_eV": 0.92, "mean_phonon_energy_meV": 96, "huang_rhys_factor": 9.6, "classical_barrier_to_nonradiative_capture_eV": 2.21, "emission_peak_if_radiative_eV": 2.86, "emission_width_at_300_K_eV": 0.72}}, "bader_charges": {"method": "Bader's partition of r²SCAN's density in our DFT code, on VASP's structures and spins, in units of e. They are usually much smaller than formal charges.", "by_the_cell's_charge": {"+2": {"guest": 1.98, "atom_that_it_replaces": 3.22, "nearest_neighbours": [{"element": "N", "count": 5, "mean_charge": -2.2, "in_the_perfect_crystal": -2.41}]}, "+1": {"guest": 1.96, "atom_that_it_replaces": 3.22, "nearest_neighbours": [{"element": "N", "count": 5, "mean_charge": -2.29, "in_the_perfect_crystal": -2.41}]}, "0": {"guest": 1.94, "atom_that_it_replaces": 3.22, "nearest_neighbours": [{"element": "N", "count": 4, "mean_charge": -2.28, "in_the_perfect_crystal": -2.41}]}, "−1": {"guest": 1.93, "atom_that_it_replaces": 3.22, "nearest_neighbours": [{"element": "N", "count": 4, "mean_charge": -2.28, "in_the_perfect_crystal": -2.41}]}, "−2": {"guest": 1.57, "atom_that_it_replaces": 3.22, "nearest_neighbours": [{"element": "N", "count": 6, "mean_charge": -2.35, "in_the_perfect_crystal": -2.41}]}}}, "second_code": {"method": "Our DFT code repeated the stable states in r²SCAN as single points on VASP's structures and spins, with its own PAW files and its own energies of the elements. It then searched each for a lower electronic state, with the spin free and the atoms held. The structures, the band edges, any change in a larger supercell and any hydrogen-like estimate are taken from the first calculation, so those aren't checked.", "levels_above_valence_band": {"(0/−1)": {"VASP_eV": 1.99, "dft_eV": 1.96, "difference_as_percent_of_the_gap": -0.6}}, "formation_energy_from_the_elements_in_mid_gap": {"VASP_eV": 3.43, "dft_eV": 3.44, "difference_as_percent": 0.4}, "search_by_charge": {"+2": "It found no state more than 0.05 eV lower.", "+1": "It found no state more than 0.05 eV lower.", "0": "It found no state more than 0.05 eV lower.", "−1": "It found no state more than 0.05 eV lower.", "−2": "It found no state more than 0.05 eV lower."}}, "g0w0": {"method": "Our DFT code ran G₀W₀ from r²SCAN, without spin–orbit coupling, on the host's own cell, with a k-mesh of 5×2×2, and on the defect's closed shells, with the supercell's 84 sites and one k-point. A closed shell's quasiparticle gives the level with the atoms held, and our own code corrects that for the cell's size, taking its charge as a point. VASP's energy of the relaxation that follows is added where an electron leaves, and subtracted where one arrives. A level that takes several electrons at once is the mean of its steps. These levels weren't converged in the cell's size or checked against measurements, and a d or f level can depend strongly on the functional from which G₀W₀ starts.", "host's_gap_eV": 6.63, "levels": {"(0/−1)": {"r²SCAN's_level_as_percent_of_HSE06's_gap": 34, "G₀W₀'s_level_above_its_valence_band_eV": 2.19, "as_percent_of_its_gap": 33, "steps": [{"from_charge": -1, "to_charge": 0, "G₀W₀'s_level_with_the_atoms_held_eV": 1.43, "r²SCAN's_relaxation_energy_eV": 0.78, "change_in_a_larger_supercell_eV": -0.02}]}}}}, "HSE06": {"method": {"name": "HSE06 supercell at one k-point, with the atoms relaxed from where r²SCAN left them after a search in PBEsol, and corrected for its size, with r²SCAN's changes of energy in a larger supercell of 168 atoms", "program": "Our DFT code, after the semilocal runs in VASP 6.6.1, with our own scripts for the search, the relaxations and the size correction", "known_error": "As it's run here, 22 levels of single acceptors were 0.12 eV from measured ones on average, or 29% of their mean depth. It gave no value for 2 more, which may be the harder ones. The tests of the method as it's run here weren't blind: the calculation, and our rules for which values count, were refined after results on those cases had been seen, though nothing was fitted to them."}, "values": {"host_band_gap_eV": 5.77, "stable_charges": null, "transition_levels": [{"charges": "+1/0", "above_valence_band_eV": null, "below_conduction_band_eV": null}, {"charges": "0/-1", "above_valence_band_eV": 1.83, "below_conduction_band_eV": 3.94}, {"charges": "-1/-2", "above_valence_band_eV": null, "below_conduction_band_eV": null}], "capture_of_a_carrier": {"charge_before": 0, "captures": "electron", "zero_phonon_line_eV": 3.94, "relaxation_energy_eV": 0.94, "mean_phonon_energy_meV": 99, "huang_rhys_factor": 9.5, "classical_barrier_to_nonradiative_capture_eV": 2.4, "emission_peak_if_radiative_eV": 3.0, "emission_width_at_300_K_eV": 0.73}}}, "DD-RSH-CAM": {"method": {"name": "DD-RSH-CAM supercell at one k-point, with the atoms relaxed from where r²SCAN left them after a search in PBEsol, and corrected for its size, with r²SCAN's changes of energy in a larger supercell of 168 atoms", "program": "Our DFT code, after the semilocal runs in VASP 6.6.1, with our own scripts for the search, the relaxations and the size correction", "known_error": "As it's run here, 20 levels of single acceptors were 0.53 eV from measured ones on average, or 122% of their mean depth, and mostly too deep. We count that as a miss. It gave no value for 4 more, which may be the harder ones. The tests of the method as it's run here weren't blind: the calculation, and our rules for which values count, were refined after results on those cases had been seen, though nothing was fitted to them."}, "values": {"host_band_gap_eV": 6.87, "stable_charges": null, "transition_levels": [{"charges": "+1/0", "above_valence_band_eV": null, "below_conduction_band_eV": null}, {"charges": "0/-1", "above_valence_band_eV": 2.63, "below_conduction_band_eV": 4.24}, {"charges": "-1/-2", "above_valence_band_eV": null, "below_conduction_band_eV": null}, {"charges": "-2/-3", "above_valence_band_eV": null, "below_conduction_band_eV": null}], "capture_of_a_carrier": {"charge_before": 0, "captures": "electron", "zero_phonon_line_eV": 4.24, "relaxation_energy_eV": 1.01, "mean_phonon_energy_meV": 100, "huang_rhys_factor": 10.2, "classical_barrier_to_nonradiative_capture_eV": 2.59, "emission_peak_if_radiative_eV": 3.23, "emission_width_at_300_K_eV": 0.76}}}}, "agreement": "This defect has no settled list of stable charges in HSE06 or DD-RSH-CAM, so the functionals aren't compared on those, or on whether it has donor or acceptor levels. The one level that can be compared is (0/−1): r²SCAN, HSE06 and DD-RSH-CAM put it 34%, 32% and 38% of the way up their gaps, and differ by 6% of the gap. Levels that aren't settled in HSE06 and DD-RSH-CAM are left out of this comparison, and may differ more. These results aren't independent: the hybrids start from r²SCAN's structures and spins, or from each other's, and try no other charge, and r²SCAN takes HSE06's band edges.", "formation_energy_from_the_elements_in_mid_gap": {"about": "The guest comes from its element at 0 K, and any atom that it replaces returns to its own, so no compound limits their chemical potentials. The Fermi level is in the middle of HSE06's gap, and each method has its own lowest charge there. The elements have r²SCAN's structures and magnetic orders in each method, but for weak moments and moves worth under 0.05 eV, and any change that r²SCAN found in a larger supercell is added in each. Unless it's noted otherwise, the r²SCAN and rev-vdW-DF2 values are VASP's, shifted by our DFT code's difference from it on single points in r²SCAN. The HSE06 value comes from the same code and supercells as its levels, with no dispersion forces. The rev-vdW-DF2 value comes from single points in VASP on r²SCAN's structures and spins, at each charge within 0.5 eV of the lowest in r²SCAN. HSE06's and rev-vdW-DF2's formation energies haven't been checked against measurements. HSE06's value rests on elemental La, and a hybrid is poorly suited to a metal with partly filled d bands.", "r²SCAN": {"program": "VASP, shifted towards our DFT code", "charge": -1, "energy_eV": 3.44}, "HSE06": {"program": "our DFT code", "charge": -1, "energy_eV": 3.53, "by_charge_with_fermi_level_at_valence_band_top_eV": {"0": 4.59, "−1": 6.42}}, "rev-vdW-DF2": {"program": "VASP, shifted towards our DFT code", "charge": -1, "energy_eV": 3.22}, "agreement": {"on_the_sign": "they agree", "spread_eV": 0.31, "spread_as_percent_of_the_mean_size": 9}}, "explaining_quantities": {"about": "These are for the first supercell, and the charges that came out stable, except those whose energy is only an estimate. Each functional relaxes from the last one's structure, and stops once it's predicted to gain under 8 meV more (16 in r²SCAN, after its first step), so distances may be a few hundredths of an Å off its own minimum, or still the last one's. One k-point can split bonds that should be equal, by as much as 6% for a soft centre in a narrow gap, and so a splitting of that size doesn't show a real distortion. A guest's move off its site may be false too. Orbitals are Kohn–Sham ones at the supercell's one k-point, which misses the band edges, and count from that functional's own valence-band top with no correction for the cell's charge, so they aren't transition levels. The nearest atoms needn't all be bonded.", "host_band_edges_on_r²SCAN's_structure_with_the_mean_potentials_aligned": {"r²SCAN": {"valence_band_top_eV": 0.0, "conduction_band_bottom_eV": 4.98}, "HSE06": {"valence_band_top_eV": -0.69, "conduction_band_bottom_eV": 5.08}}, "host_static_permittivity_in_r²SCAN_principal_values": [7.8, 7.8, 7.8], "r²SCAN": {"moments_and_shares": "within VASP's atomic spheres", "nearest_atoms_of_the_replaced_atom_Å": {"N": [1.73, 1.73, 1.74, 1.74]}, "by_charge": {"+2": {"is_settled": false, "nearest_atoms_Å": {"N": [2.31, 2.42, 2.48, 2.5, 2.72, 2.84, 2.89]}, "guest_off_its_site_Å": 2.3, "largest_move_of_a_host_atom_Å": 0.28, "the_cell's_moment_μB": 3, "moment_on_the_guest_μB": -0.01, "highest_filled_orbital": {"eV": -0.24, "percent_on_the_guest": 4}, "lowest_empty_orbital": {"eV": 0.15, "percent_on_the_guest": 1}}, "+1": {"is_settled": false, "nearest_atoms_Å": {"N": [2.31, 2.4, 2.4, 2.49, 2.79, 2.87]}, "guest_off_its_site_Å": 2.21, "largest_move_of_a_host_atom_Å": 0.25, "the_cell's_moment_μB": 2, "moment_on_the_guest_μB": 0.0, "highest_filled_orbital": {"eV": 0.0, "percent_on_the_guest": 1}, "lowest_empty_orbital": {"eV": 0.47, "percent_on_the_guest": 0}}, "0": {"nearest_atoms_Å": {"N": [2.28, 2.4, 2.4, 2.52, 2.8]}, "guest_off_its_site_Å": 2.21, "largest_move_of_a_host_atom_Å": 0.28, "the_cell's_moment_μB": 1, "moment_on_the_guest_μB": 0.0, "highest_filled_orbital": {"eV": 0.16, "percent_on_the_guest": 1}, "lowest_empty_orbital": {"eV": 1.48, "percent_on_the_guest": 0}}, "-1": {"nearest_atoms_Å": {"N": [2.27, 2.4, 2.4, 2.52, 2.82]}, "guest_off_its_site_Å": 2.19, "largest_move_of_a_host_atom_Å": 0.3, "the_cell's_moment_μB": 0, "highest_filled_orbital": {"eV": 0.99, "percent_on_the_guest": 0}, "lowest_empty_orbital": {"eV": 4.38, "percent_on_the_guest": 79}}, "-2": {"is_settled": false, "nearest_atoms_Å": {"N": [2.33, 2.44, 2.52, 2.57, 2.8, 2.81], "Si": [2.84]}, "guest_off_its_site_Å": 2.23, "largest_move_of_a_host_atom_Å": 0.33, "the_cell's_moment_μB": 1, "moment_on_the_guest_μB": 0.38, "highest_filled_orbital": {"eV": 3.89, "percent_on_the_guest": 66}, "lowest_empty_orbital": {"eV": 4.75, "percent_on_the_guest": 65}}}}, "HSE06": {"moments_and_shares": "Hirshfeld's and Voronoi's, in our DFT code", "nearest_atoms_of_the_replaced_atom_Å": {"N": [1.73, 1.73, 1.74, 1.74]}, "by_charge": {"+1": {"is_settled": false, "nearest_atoms_Å": {"N": [2.32, 2.39, 2.4, 2.49, 2.79, 2.87]}, "guest_off_its_site_Å": 2.22, "largest_move_of_a_host_atom_Å": 0.26, "the_cell's_moment_μB": 2, "moment_on_the_guest_μB": 0.0, "highest_filled_orbital": {"eV": 0.0, "percent_on_the_guest": 1}, "lowest_empty_orbital": {"eV": 1.53, "percent_on_the_guest": 0}}, "0": {"is_settled": false, "nearest_atoms_Å": {"N": [2.29, 2.39, 2.39, 2.5, 2.79]}, "guest_off_its_site_Å": 2.21, "largest_move_of_a_host_atom_Å": 0.29, "the_cell's_moment_μB": 1, "moment_on_the_guest_μB": 0.0, "highest_filled_orbital": {"eV": 0.08, "percent_on_the_guest": 1}, "lowest_empty_orbital": {"eV": 2.45, "percent_on_the_guest": 0}}, "-1": {"is_settled": false, "nearest_atoms_Å": {"N": [2.28, 2.38, 2.39, 2.5, 2.8]}, "guest_off_its_site_Å": 2.2, "largest_move_of_a_host_atom_Å": 0.3, "the_cell's_moment_μB": 0, "highest_filled_orbital": {"eV": 0.97, "percent_on_the_guest": 0}, "lowest_empty_orbital": {"eV": 5.45, "percent_on_the_guest": 34}}, "-2": {"is_settled": false, "nearest_atoms_Å": {"N": [2.32, 2.42, 2.52, 2.56, 2.77, 2.79], "Si": [2.84]}, "guest_off_its_site_Å": 2.22, "largest_move_of_a_host_atom_Å": 0.32, "the_cell's_moment_μB": 1, "moment_on_the_guest_μB": 0.45, "highest_filled_orbital": {"eV": 4.34, "percent_on_the_guest": 39}, "lowest_empty_orbital": {"eV": 5.72, "percent_on_the_guest": 26}}}}, "DD-RSH-CAM": {"moments_and_shares": "Hirshfeld's and Voronoi's, in our DFT code", "nearest_atoms_of_the_replaced_atom_Å": {"N": [1.73, 1.74, 1.74, 1.74]}, "by_charge": {"+2": {"is_settled": false, "nearest_atoms_Å": {"N": [2.32, 2.41, 2.51, 2.55, 2.7, 2.8]}, "guest_off_its_site_Å": 2.32, "largest_move_of_a_host_atom_Å": 0.35, "the_cell's_moment_μB": 3, "moment_on_the_guest_μB": 0.01, "highest_filled_orbital": {"eV": -0.2, "percent_on_the_guest": 2}, "lowest_empty_orbital": {"eV": 2.69, "percent_on_the_guest": 1}}, "+1": {"is_settled": false, "nearest_atoms_Å": {"N": [2.3, 2.4, 2.4, 2.49, 2.79, 2.87]}, "guest_off_its_site_Å": 2.2, "largest_move_of_a_host_atom_Å": 0.28, "the_cell's_moment_μB": 2, "moment_on_the_guest_μB": 0.0, "highest_filled_orbital": {"eV": 0.0, "percent_on_the_guest": 1}, "lowest_empty_orbital": {"eV": 3.04, "percent_on_the_guest": 0}}, "0": {"is_settled": false, "nearest_atoms_Å": {"N": [2.29, 2.39, 2.4, 2.5, 2.79]}, "guest_off_its_site_Å": 2.21, "largest_move_of_a_host_atom_Å": 0.31, "the_cell's_moment_μB": 1, "moment_on_the_guest_μB": 0.0, "highest_filled_orbital": {"eV": 0.08, "percent_on_the_guest": 1}, "lowest_empty_orbital": {"eV": 3.96, "percent_on_the_guest": 0}}, "-1": {"is_settled": false, "nearest_atoms_Å": {"N": [2.28, 2.39, 2.39, 2.5, 2.8]}, "guest_off_its_site_Å": 2.19, "largest_move_of_a_host_atom_Å": 0.32, "the_cell's_moment_μB": 0, "highest_filled_orbital": {"eV": 1.02, "percent_on_the_guest": 0}, "lowest_empty_orbital": {"eV": 6.56, "percent_on_the_guest": 32}}, "-2": {"is_settled": false, "nearest_atoms_Å": {"N": [2.33, 2.42, 2.55, 2.56, 2.77, 2.8], "Si": [2.84]}, "guest_off_its_site_Å": 2.22, "largest_move_of_a_host_atom_Å": 0.33, "the_cell's_moment_μB": 1, "moment_on_the_guest_μB": 0.46, "highest_filled_orbital": {"eV": 4.59, "percent_on_the_guest": 41}, "lowest_empty_orbital": {"eV": 6.82, "percent_on_the_guest": 25}}, "-3": {"is_settled": false, "nearest_atoms_Å": {"N": [2.42, 2.42, 2.58, 2.65, 2.76, 2.82, 2.88], "Si": [2.77, 2.82, 2.87]}, "guest_off_its_site_Å": 2.3, "largest_move_of_a_host_atom_Å": 0.33, "the_cell's_moment_μB": 0, "highest_filled_orbital": {"eV": 4.43, "percent_on_the_guest": 31}, "lowest_empty_orbital": {"eV": 6.89, "percent_on_the_guest": 17}}}}}, "structure": {"host": {"relaxed_in": "r²SCAN", "relaxed_by": "our DFT code", "cell": {"a": 7.606, "c": 2.906}, "sites": [["Si", "6h", 0.1754, 0.406, 0.25], ["N", "2c", "1/3", "2/3", 0.25], ["N", "6h", 0.3303, 0.2991, 0.25]], "starting_structure": "a measured one from the Crystallography Open Database"}, "defect_in_r²SCAN": {"supercell_vectors_Å": [[3.803, -6.587, 5.812], [-7.606, 0.0, 5.812], [-3.803, -6.587, -5.812]], "the_16_nearest_atoms_from_the_guest_by_charge_Å": {"+2, not settled": [["N", 1.61, 1.66, 0.06], ["N", -1.06, 1.58, -1.49], ["N", -1.05, 1.55, 1.63], ["N", -2.49, -0.21, 0.04], ["N", 1.06, -2.51, 0.05], ["N", 2.42, -0.56, -1.38], ["N", 2.4, -0.58, 1.5], ["N", -1.32, -2.29, -1.4], ["Si", 2.56, -1.55, 0.06], ["Si", 2.36, 1.23, -1.39], ["Si", -2.27, -1.97, 0.04], ["N", -1.31, -2.29, 1.47], ["Si", -2.53, 0.76, -1.46], ["Si", 2.37, 1.22, 1.49], ["Si", -2.55, 0.76, 1.53], ["Si", 0.26, -3.08, -1.41]], "+1, not settled": [["N", 1.66, 1.6, 0.03], ["N", -1.02, 1.49, 1.58], ["N", -1.05, 1.52, -1.53], ["N", -2.47, -0.28, 0.02], ["N", 1.07, -2.58, 0.03], ["N", 2.42, -0.64, -1.4], ["N", 2.43, -0.65, 1.48], ["Si", -2.49, 0.69, -1.49], ["Si", -2.48, 0.69, 1.54], ["Si", 2.39, 1.15, -1.42], ["Si", 2.39, 1.14, 1.47], ["Si", -2.25, -2.03, 0.02], ["Si", 2.57, -1.63, 0.03], ["N", -1.31, -2.37, -1.42], ["N", -1.31, -2.37, 1.45], ["Si", 0.27, -3.15, -1.43]], "0": [["N", 1.67, 1.56, 0.03], ["N", -1.04, 1.45, 1.6], ["N", -1.07, 1.49, -1.55], ["N", -2.51, -0.29, 0.02], ["N", 1.05, -2.6, 0.03], ["N", 2.42, -0.67, -1.41], ["N", 2.42, -0.68, 1.48], ["Si", 2.37, 1.13, -1.42], ["Si", 2.38, 1.12, 1.47], ["Si", -2.52, 0.68, -1.5], ["Si", -2.51, 0.68, 1.54], ["Si", 2.55, -1.64, 0.03], ["Si", -2.28, -2.04, 0.01], ["N", -1.34, -2.38, -1.42], ["N", -1.33, -2.37, 1.45], ["Si", 0.24, -3.16, -1.44]], "-1": [["N", 1.68, 1.54, 0.03], ["N", -1.04, 1.43, 1.62], ["N", -1.07, 1.47, -1.57], ["N", -2.51, -0.3, 0.02], ["N", 1.05, -2.61, 0.03], ["N", 2.41, -0.68, -1.41], ["N", 2.41, -0.69, 1.48], ["Si", 2.37, 1.12, -1.42], ["Si", 2.38, 1.11, 1.48], ["Si", -2.52, 0.67, -1.51], ["Si", -2.51, 0.68, 1.54], ["Si", 2.55, -1.65, 0.03], ["Si", -2.28, -2.05, 0.01], ["N", -1.33, -2.38, -1.42], ["N", -1.33, -2.38, 1.45], ["Si", 0.24, -3.18, -1.43]], "-2, not settled": [["N", 1.66, 1.61, 0.22], ["N", -1.17, 1.59, -1.45], ["N", -1.05, 1.48, 1.74], ["N", -2.55, -0.28, 0.16], ["N", 2.4, -0.65, -1.28], ["N", 1.0, -2.62, 0.18], ["Si", 2.27, 1.15, -1.27], ["Si", 2.45, -1.59, 0.18], ["N", 2.38, -0.65, 1.66], ["Si", -2.57, 0.71, -1.35], ["N", -1.38, -2.38, -1.26], ["Si", 2.33, 1.14, 1.65], ["Si", -2.32, -2.02, 0.18], ["Si", -2.51, 0.7, 1.67], ["N", -1.43, -2.44, 1.62], ["Si", 0.19, -3.16, -1.28]]}}}, "notes": {"on all the methods": ["Charges from +3 to −3 were calculated, in a supercell of 84 atoms whose images lie 9.6 Å apart. There, at one mean-value k-point, away from Γ, VASP relaxed 117 defect structures with PBEsol, and then, with r²SCAN, the best at each charge that the defect held. A relaxation stops, often at its first step in the second functional, once it is predicted to gain under 4 meV more in the first or 8 meV in the second (16 after its first step), and that gain is counted. One that runs out of steps may have up to 50 meV left. The size correction (after Kumagai and Oba) uses a static permittivity of 7.7 to 7.8 by axis. Of the structures in PBEsol, 72 began from random distortions, at charges of +2, +1, 0, −1, −2 and −3, and three of these came to no usable end. Where PBEsol left other forms near the best there, the lowest few were relaxed in r²SCAN too. That stage found no clearly lower state that is counted.", "Only the nearest neighbours are listed, so longer bonds may be left out.", "Every value leaves out spin–orbit coupling, which in r²SCAN hardly changes the host's gap.", "The host was relaxed with its symmetry kept. On a coarser k-mesh that both codes took, VASP's gap with the supercell's PAW files differs from our DFT code's in HSE06 by −0.003 eV (−0.1%), and in DD-RSH-CAM by +0.005 eV (+0.1%).", "DD-RSH-CAM's share of exact exchange comes from the electronic permittivity in r²SCAN, and wasn't made self-consistent. Fitted to the screening in the random-phase approximation on r²SCAN's bands, its inverse range is 1.46 Å⁻¹.", "The search can still miss a lower structure. In 91 settled defects of a random sample, twelve further random starting structures at each charge that they held lowered the least energy at some Fermi level by over 0.1 eV in 11, in r²SCAN's first supercell. The median of those falls was 0.4 eV (17% of the gap), and the largest 1.9 eV. Counting unstable charges too, 27 of 424 states fell by over 0.1 eV. This record's values include no such further random structures.", "To scale any error here, 0.1 eV is 1.7% of this crystal's gap in HSE06. The tests and other runs of ours that the methods' notes cite mostly used earlier builds of the programs."], "on r²SCAN": ["Aligned by the mean electrostatic potential, HSE06's valence-band top lies 0.69 eV below r²SCAN's, and its conduction-band bottom 0.10 eV above r²SCAN's, whose gap is 4.98 eV with the supercell's settings. Unless it is said below, a deep level stays put while those edges move, so its depth changes by that edge's shift.", "With r²SCAN, VASP also relaxed the states that are stable or nearly so in a larger supercell, of 168 atoms whose images lie 13.2 Å apart, and corrected them likewise. That changed their energies by +0.08 eV at +2, +0.11 eV at +1, +0.06 eV at 0, +0.04 eV at −1, −0.01 eV at −2 and +0.12 eV at −3. The results include those changes, while the structures and the relaxation that follows a capture are the first cell's. Any other charge takes the change of the nearest one that was repeated. Counting from the valence-band top, the first cell alone gave (+2/+1) at 0.17 eV; (+1/0) at 0.65 eV; (0/−1) at 2.00 eV; (−1/−2) at 5.53 eV. Not all of that is settled.", "It isn't clear whether one of its orbitals shifts with a band edge from r²SCAN to HSE06, which leaves its level (+2/+1) unsettled.", "At a charge of −1, it has 4 N at 2.27 to 2.52 Å, where Si had 4 N at 1.73 Å (of which 1 N is now 3.99 Å away), and lies 2.2 Å off the site. At a charge of 0, with one unpaired electron and 72% of the atoms' spin on one N, it has 4 N at 2.28 to 2.52 Å, where Si had 4 N at 1.73 Å (of which 1 N is now 4.01 Å away), and lies 2.2 Å off the site. At a charge of −2, with one unpaired electron and 70% of the atoms' spin on one La, it has 6 N at 2.33 to 2.81 Å, where Si had 4 N at 1.73 Å (of which 1 N is now 4.03 Å away), and lies 2.2 Å off the site. At a charge of +1, with two unpaired electrons and 63% of the atoms' spin on one N, it has 5 N at 2.31 to 2.79 Å, where Si had 4 N at 1.73 Å (of which 1 N is now 4.14 Å away), and lies 2.2 Å off the site. At a charge of +2, with three unpaired electrons and 42% of the atoms' spin on one N, it has 5 N at 2.31 to 2.72 Å, where Si had 4 N at 1.73 Å (of which 1 N is now 4.23 Å away), and lies 2.3 Å off the site.", "At a charge of 0 the defect can capture an electron from the conduction-band bottom, which frees 3.78 eV. The atoms then move, by 1.0 amu^½ Å in mass-weighted distance, and give 0.92 eV to phonons, so the emission peaks at 2.86 eV. Of that relaxation, 0.24 eV is the correction for the cell's size, mostly for the ions' polarisation beyond it. The motion and its forces are only those within the cell. By the forces that set off that motion, the phonons' mean energy is 96 meV, and so the Huang–Rhys factor is 9.6. That makes the band 0.70 eV wide at half its height in the cold, and 0.72 eV at 300 K. The two states' parabolas cross 2.2 eV up, which is the classical barrier to capture without light. Any error in HSE06's gap passes into these energies. Stiff modes rule the phonons' mean energy, so the Huang–Rhys factor is a lower bound. The electron is taken from its band's edge, though by this method it first traps itself in this crystal, by perhaps 0.28 eV, which would lower the zero-phonon line by as much. In our tests of an earlier version of this method in GaN, emission peaks were 0.15 to 0.9 eV too low, or 4 to 26% of its gap.", "Where La has a partly filled d or f shell, its levels are less sure, since r²SCAN misplaces such a shell.", "At a charge of +2 the last hole lies on the host, is repelled by the defect, and is bound by less than the valence-band top moves from r²SCAN to HSE06, so that charge isn't counted. At a charge of +1, but for the move of the valence-band top to HSE06's, holes are bound hardly more deeply than in the perfect crystal, if at all, and may lie on the host. So that charge isn't counted. At a charge of −2 the electron settles on La, whose empty 4f levels r²SCAN puts too low, so that charge's energy and levels aren't settled. Whether a charge more positive than 0 is stable isn't known, since that turns on an energy that this method can't give. Whether a charge more negative than −1 is stable isn't known, since that turns on an energy that this method can't give.", "These numbers aren't settled, and are only for information. With the Fermi level at the valence-band top, the formation energy came out at 5.19 eV at a charge of +2, 5.38 eV at +1, 13.46 eV at −2 and 19.57 eV at −3. Counted from the valence-band top, the runs put the level (+2/+1) at 0.19 eV, the level (+1/0) at 0.60 eV and the level (−1/−2) at 5.48 eV.", "No formation energy is given at a charge of +3, where the spin that lay lowest in PBEsol had some of its charge in a band, so that the one that was kept may be an excited state.", "N₂ is taken as no richer than at 1000 K and 1 bar, and all else is at 0 K.", "The supercell's shape and volume were held, and the strain around this La reaches its images, so the formation energies may be too high or too low.", "HSE06 often makes so wide a gap too narrow, by a few tenths of an eV or, in the widest, by over 2 eV, so levels may lie further from one edge or both than is given, and one just inside the true gap may be missed. The edges' error also passes into the formation energies of charged states, and of those with a shallow or localised carrier.", "The chemical potentials rest on energies at 0 K in r²SCAN, by our DFT code, of the elements, the host and any competing phases, each relaxed within its symmetry and searched for lower magnetic states in small cells. Those phases were picked from lists of known and predicted crystals by earlier calculations and learned potentials' estimates, so one may have been missed. Unmeasured cells that seem to be only the host with a little of the guest weren't counted.", "At a charge of −1, 0, −2, +1 and +2 it has moved so far that it is really an interstitial beside a vacancy."], "on HSE06": ["Our DFT code then relaxed the perfect cell and nine of the defect's structures in HSE06, on the same lattice. The perfect cell's atoms hardly moved. The valence-band top and the gap of 5.77 eV are HSE06's by our DFT code for the crystal's own cell, whose atoms were relaxed likewise, but on a k-mesh and with its symmetry kept. That hardly changed the gap.", "The study in r²SCAN has these doubts. At a charge of +2 the last hole lies on the host, is repelled by the defect, and is bound by less than the valence-band top moves from r²SCAN to HSE06, so that charge isn't counted. At a charge of +1, but for the move of the valence-band top to HSE06's, holes are bound hardly more deeply than in the perfect crystal, if at all, and may lie on the host. So that charge isn't counted. At a charge of −2 the electron settles on La, whose empty 4f levels r²SCAN puts too low, so that charge's energy and levels aren't settled. Whether a charge more positive than 0 is stable isn't known, since that turns on an energy that this method can't give. Whether a charge more negative than −1 is stable isn't known, since that turns on an energy that this method can't give. The hybrid started only from its structures, so a level beside a charge of +1 and −2 isn't settled here either.", "At each structure's end our DFT code searched for a lower electronic state, with the net spin free. The atoms were held in that search, so it can miss a state that is lower only once they have moved. For the states that count it found none more than 0.03 eV lower.", "With r²SCAN, VASP also relaxed the states that are stable or nearly so in a larger supercell, of 168 atoms whose images lie 13.2 Å apart, and corrected them likewise. That changed their energies by +0.08 eV at +2, +0.11 eV at +1, +0.06 eV at 0, +0.04 eV at −1, −0.01 eV at −2 and +0.12 eV at −3. HSE06 wasn't run in that cell, and its energies at those charges are given the same changes. Any other charge takes the change of the nearest one that was repeated.", "As the Fermi level rises through the gap, the defect's charge seems to go from +1 to 0, then −1, then −2. (+1/0) isn't settled, and came out 0.38 eV above the valence-band top and 5.39 eV below the conduction-band bottom. (0/−1) lies 1.83 eV above the valence-band top and 3.94 eV below the conduction-band bottom. (−1/−2) isn't settled, and came out 5.44 eV above the valence-band top and 0.33 eV below the conduction-band bottom.", "Counting from the valence-band top, the study from r²SCAN's energies, in the same gap, has (+2/+1) at 0.19 eV; (+1/0) at 0.60 eV; (0/−1) at 1.99 eV; (−1/−2) at 5.48 eV. Not all of that study's levels are settled.", "At a charge of −1, it has 4 N at 2.28 to 2.50 Å, where Si had 4 N at 1.73 Å (of which 1 N is now 4.00 Å away), and lies 2.2 Å off the site. At a charge of 0, with one unpaired electron and 68% of the atoms' spin on one N, it has 5 N at 2.29 to 2.79 Å, where Si had 4 N at 1.73 Å (of which 1 N is now 4.01 Å away), and lies 2.2 Å off the site. At a charge of −2, with one unpaired electron and 45% of the atoms' spin on one La, it has 6 N at 2.32 to 2.79 Å, where Si had 4 N at 1.73 Å (of which 1 N is now 4.03 Å away), and lies 2.2 Å off the site. At a charge of +1, with two unpaired electrons and 67% of the atoms' spin on one N, it has 5 N at 2.32 to 2.79 Å, where Si had 4 N at 1.73 Å (of which 1 N is now 4.18 Å away), and lies 2.2 Å off the site.", "The defect's own relaxation in HSE06 gained 0.44 eV at +3, 0.10 eV at +2, 0.03 eV at +1, 0.01 eV at 0, 0.01 eV at −1, 0.02 eV at −2 and 0.02 eV at −3.", "At a charge of 0 the defect can capture an electron from the conduction-band bottom, which frees 3.94 eV. The atoms then move, by 1.0 amu^½ Å in mass-weighted distance, and give 0.94 eV to phonons, so the emission peaks at 3.00 eV. Of that relaxation, 0.24 eV is the correction for the cell's size, mostly for the ions' polarisation beyond it. The motion and its forces are only those within the cell. By the forces that set off that motion, the phonons' mean energy is 99 meV, and so the Huang–Rhys factor is 9.5. That makes the band 0.72 eV wide at half its height in the cold, and 0.73 eV at 300 K. The two states' parabolas cross 2.4 eV up, which is the classical barrier to capture without light. Any error in HSE06's gap passes into these energies. Stiff modes rule the phonons' mean energy, so the Huang–Rhys factor is a lower bound. This hybrid's light, as it's calculated here, wasn't checked against measurement.", "Where La has a partly filled d or f shell, its levels are less sure, since its starting structures and spins come from semilocal functionals, and a hybrid too can misplace such a shell.", "HSE06 often makes so wide a gap too narrow, by a few tenths of an eV or, in the widest, by over 2 eV, so levels may lie further from one edge or both than is given, and one just inside the true gap may be missed.", "The search can miss holes that are trapped on separate anions, and the hybrid was given a further start for them only where its notes say so, on one choice of atoms. So a state with several holes may lie lower than any here, by some tenths of an eV or more, which would move or add levels on the valence band's side.", "At a charge of −1, 0, −2 and +1 it has moved so far that it is really an interstitial beside a vacancy."], "on DD-RSH-CAM": ["Our DFT code then relaxed the perfect cell and nine of the defect's structures in DD-RSH-CAM, on the same lattice. The perfect cell's atoms moved by up to 0.01 Å, which gained 0.00 eV, and the defect's structures were given the same moves beforehand. The valence-band top and the gap of 6.87 eV are DD-RSH-CAM's by our DFT code for the crystal's own cell, whose atoms were relaxed likewise, but on a k-mesh and with its symmetry kept. That hardly changed the gap. DD-RSH-CAM's share of exact exchange falls from 100% at short range to 25% at long range, which is the inverse of the crystal's electronic permittivity, and is half way between at 0.3 Å.", "The study in r²SCAN has these doubts. At a charge of +2 the last hole lies on the host, is repelled by the defect, and is bound by less than the valence-band top moves from r²SCAN to HSE06, so that charge isn't counted. At a charge of +1, but for the move of the valence-band top to HSE06's, holes are bound hardly more deeply than in the perfect crystal, if at all, and may lie on the host. So that charge isn't counted. At a charge of −2 the electron settles on La, whose empty 4f levels r²SCAN puts too low, so that charge's energy and levels aren't settled. Whether a charge more positive than 0 is stable isn't known, since that turns on an energy that this method can't give. Whether a charge more negative than −1 is stable isn't known, since that turns on an energy that this method can't give. The hybrid started only from its structures, so a level beside a charge of +1 and −2 isn't settled here either.", "A charge of +2 isn't counted, since in r²SCAN the last carrier at +2 lies on the host, and is repelled by the defect.", "At each structure's end our DFT code searched for a lower electronic state, with the net spin free. The atoms were held in that search, so it can miss a state that is lower only once they have moved. For the states that count it found none more than 0.03 eV lower.", "With r²SCAN, VASP also relaxed the states that are stable or nearly so in a larger supercell, of 168 atoms whose images lie 13.2 Å apart, and corrected them likewise. That changed their energies by +0.08 eV at +2, +0.11 eV at +1, +0.06 eV at 0, +0.04 eV at −1, −0.01 eV at −2 and +0.12 eV at −3. DD-RSH-CAM wasn't run in that cell, and its energies at those charges are given the same changes. Any other charge takes the change of the nearest one that was repeated.", "As the Fermi level rises through the gap, the defect's charge seems to go from +2 to +1, then 0, then −1, then −2, then −3. (+2/+1) isn't settled, and came out 0.70 eV above the valence-band top and 6.18 eV below the conduction-band bottom. (+1/0) isn't settled, and came out 1.09 eV above the valence-band top and 5.78 eV below the conduction-band bottom. (0/−1) lies 2.63 eV above the valence-band top and 4.24 eV below the conduction-band bottom. (−1/−2) isn't settled, and came out 6.13 eV above the valence-band top and 0.75 eV below the conduction-band bottom. (−2/−3) isn't settled, and came out 6.77 eV above the valence-band top and 0.11 eV below the conduction-band bottom.", "Counting from the valence-band top, the study from r²SCAN's energies, in HSE06's gap of 5.8 eV, has (+2/+1) at 0.19 eV; (+1/0) at 0.60 eV; (0/−1) at 1.99 eV; (−1/−2) at 5.48 eV. That puts (+2/+1) 5.58 eV, (+1/0) 5.17 eV, (0/−1) 3.78 eV and (−1/−2) 0.28 eV below HSE06's conduction-band bottom. Not all of that study's levels are settled.", "At a charge of −1, it has 4 N at 2.28 to 2.50 Å, where Si had 4 N at 1.73 Å (of which 1 N is now 4.02 Å away), and lies 2.2 Å off the site. At a charge of 0, with one unpaired electron and 71% of the atoms' spin on one N, it has 4 N at 2.29 to 2.50 Å, where Si had 4 N at 1.73 Å (of which 1 N is now 4.03 Å away), and lies 2.2 Å off the site. At a charge of −2, with one unpaired electron and 46% of the atoms' spin on one La, it has 6 N at 2.33 to 2.80 Å, where Si had 4 N at 1.73 Å (of which 1 N is now 4.05 Å away), and lies 2.2 Å off the site. At a charge of +1, with two unpaired electrons and 73% of the atoms' spin on one N, it has 5 N at 2.30 to 2.79 Å, where Si had 4 N at 1.73 Å (of which 1 N is now 4.19 Å away), and lies 2.2 Å off the site. At a charge of −3, it has 7 N at 2.42 to 2.88 Å and 3 Si at 2.77 to 2.87 Å, where Si had 4 N at 1.73 Å and 1 Si at 3.05 Å (of which 1 N is now 4.12 Å away), and lies 2.3 Å off the site.", "The defect's own relaxation in DD-RSH-CAM gained 0.89 eV at +3, 0.22 eV at +2, 0.09 eV at +1, 0.03 eV at 0, 0.02 eV at −1, 0.05 eV at −2 and 0.04 eV at −3.", "At a charge of 0 the defect can capture an electron from the conduction-band bottom, which frees 4.24 eV. The atoms then move, by 1.0 amu^½ Å in mass-weighted distance, and give 1.01 eV to phonons, so the emission peaks at 3.23 eV. Of that relaxation, 0.24 eV is the correction for the cell's size, mostly for the ions' polarisation beyond it. The motion and its forces are only those within the cell. By the forces that set off that motion, the phonons' mean energy is 100 meV, and so the Huang–Rhys factor is 10. That makes the band 0.75 eV wide at half its height in the cold, and 0.76 eV at 300 K. The two states' parabolas cross 2.6 eV up, which is the classical barrier to capture without light. Any error in DD-RSH-CAM's gap passes into these energies. Stiff modes rule the phonons' mean energy, so the Huang–Rhys factor is a lower bound. This hybrid's light, as it's calculated here, wasn't checked against measurement.", "Where La has a partly filled d or f shell, its levels are less sure, since its starting structures and spins come from semilocal functionals, and a hybrid too can misplace such a shell. That near the conduction-band bottom, and at so high a charge, (−2/−3) may not lie in the gap at all, given the error of the correction for the cell's size.", "The search can miss holes that are trapped on separate anions, and the hybrid was given a further start for them only where its notes say so, on one choice of atoms. So a state with several holes may lie lower than any here, by some tenths of an eV or more, which would move or add levels on the valence band's side.", "At a charge of −1, 0, −2, +1 and −3 it has moved so far that it is really an interstitial beside a vacancy.", "This La has its usual valence at a charge of −1, so at −3 the last electrons may be trapped on the host's atoms beside it."]}, "run_times": ["HSE06 single point, with a search for lower states, in our DFT code (84 atoms): 217 s on 8 vCPUs (AMD EPYC).", "HSE06 relaxation, with a search for lower states, in our DFT code, 2 runs (84 atoms): 79 to 327 s each on 8 vCPUs (AMD EPYC).", "HSE06 band edges of the host in our DFT code (14 atoms): 9 s on 16 vCPUs (AMD EPYC).", "HSE06 relaxation of the host's own cell in our DFT code (14 atoms): 15 s on 8 vCPUs (AMD EPYC).", "HSE06 band edges of the host in our DFT code (14 atoms): 36 s on 8 vCPUs (Intel Xeon).", "HSE06 relaxation, with a search for lower states, in our DFT code, 8 runs (84 atoms): 14 to 34 s each on one H200.", "DD-RSH-CAM single point, with a search for lower states, in our DFT code (84 atoms): 264 s on 8 vCPUs (AMD EPYC).", "DD-RSH-CAM relaxation, with a search for lower states, in our DFT code (84 atoms): 142 s on 8 vCPUs (AMD EPYC).", "DD-RSH-CAM band edges of the host in our DFT code (14 atoms): 12 s on 16 vCPUs (AMD EPYC).", "DD-RSH-CAM relaxation of the host's own cell in our DFT code (14 atoms): 55 s on 8 vCPUs (Intel Xeon).", "DD-RSH-CAM band edges of the host in our DFT code (14 atoms): 49 s on 8 vCPUs (Intel Xeon).", "DD-RSH-CAM relaxation, with a search for lower states, in our DFT code, 8 runs (84 atoms): 19 to 57 s each on one H200.", "DD-RSH-CAM relaxation, with a search for lower states, in our DFT code (84 atoms): 31 s on one H100.", "HSE06 single point, with a search for lower states, in our DFT code (84 atoms): 10 s on one H200.", "DD-RSH-CAM single point, with a search for lower states, in our DFT code (84 atoms): 15 s on one H200.", "HSE06 single point of a reference in our DFT code, 2 runs (2 to 4 atoms): 13 to 67 s each on 8 vCPUs (AMD EPYC).", "r²SCAN single point, with a search for lower states, in our DFT code, 6 runs (84 atoms): 31 to 265 s each on 8 vCPUs (AMD EPYC).", "r²SCAN single point of a reference in our DFT code, 2 runs (2 to 4 atoms): 3 to 13 s each on 8 vCPUs (AMD EPYC, Intel Xeon).", "G₀W₀ of the host in our DFT code (14 atoms): 8 s on 16 vCPUs (AMD EPYC).", "G₀W₀ of a doped supercell in our DFT code (84 atoms): 48 s on 16 vCPUs (Intel Xeon)."]}